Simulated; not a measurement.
{"material": "amorphous Si₅₉B₂₆N₁₅ at 2.320 g/cm³", "family": "covalent amorphous films", "design": {"base": "Si", "second": "N", "second_percent": 15, "third": "B", "third_percent": 26, "fourth": null, "fourth_percent": 0, "packing": 93}, "nominal_atomic_percent": {"B": 26.0, "N": 15.0, "Si": 59.0}, "method": "One cell of this glass, which learned potentials quenched from the melt and DFT then relaxed. One cell's values scatter about the glass's. Springs hindered gas molecules from forming while it was hot, and where there is Si they also hinder any O from bonding to C or H. The density is an input. So fast a quench leaves far more dangling bonds than a real film has, and the composition may really crystallise or unmix. VASP then calculated the cells in r²SCAN+rVV10 at one k-point, without spin. A cell counts as relaxed if no force is over 0.15 eV/Å. A learned potential proposes how the ions follow a strain or a field, and directions in which it slides are pinned. That can leave one cell's modulus a fifth too high. The moduli are Voigt's averages, an upper bound. Neighbours are counted within 0.4 Å of the sum of their covalent radii but not across four-membered rings, and their means are over the atoms other than hydrogen. The mean bond length averages each kind of bond's median, and leaves out bonds to hydrogen. The formation energy is from the elements' crystals and molecules, whose runs had their own cutoff and k-meshes, with no correction. The electrons' responses are plain r²SCAN's. The spectrum is of independent electrons on a finer mesh, with the empty bands raised by HSE06's shift. The index is at 633 nm, from ε∞ in a finite field, with that spectrum's dispersion. A defect's absorption can pull a cell's index below √ε∞.", "check_against_measurements": {"summary": "Against measurements on deposited films, at their measured densities, this method's mean error, and its root-mean-square error in a change, were: Young's modulus 15% high and 31% (9 cases, and 4 with no value); index 31% high and 76% (10 cases, and 7 with no value); dielectric constant κ 4% low and 23% (13 cases, and 1 with no value). Over amorphous materials of all sorts, they were 1% high and 2% for 50 bond lengths, and 1% high and 13% for 53 coordination numbers. The index did no better than predicting no change. No formation energy or thermal conductivity was compared.", "properties": {"Young's modulus": {"bar": "missed, with an error in a change of 31%, against a bar of 22% and 143% for predicting no change", "least_change_taken_as_resolved": "37%"}, "dielectric constant κ": {"bar": "missed, with an error in a change of 23%, against a bar of 15% and 40% for predicting no change", "least_change_taken_as_resolved": "27%"}, "mean bond length": {"bar": "missed, with an error in a change of 2.7% among films, against a bar of 2% and 22% for predicting no change", "least_change_taken_as_resolved": "4%"}, "mean coordination number": {"bar": "missed, with an error in a change of 13% (15% among films), against a bar of 10% and 69% for predicting no change", "least_change_taken_as_resolved": "17%"}}, "failed": {"refractive index": "an error in a change of 76%, against a bar of 3.5% and 18% for predicting no change"}}, "atoms_in_the_cell": {"B": 25, "N": 15, "Si": 58}, "density_g_per_cm3": 2.32, "youngs_modulus_gpa": 109.318, "mean_coordination": 3.898, "mean_bond_length_angstrom": 2.056, "formation_energy_ev_per_atom": 0.008, "pressure_gpa": -1.536, "bulk_modulus_gpa": 81.309, "shear_modulus_gpa": 42.839, "hse06_gap_between_levels_at_gamma_ev": 0.432, "failures": ["It gave no response to a field. Its gap in r²SCAN is under 0.25 eV, which is too narrow for a finite field."], "structure_from_the_learned_potential": {"cubic_cell_side_angstrom": 11.472, "positions_angstrom": {"B": [[3.697, 7.361, 0.81], [5.327, 9.348, 2.767], [3.19, 10.792, 9.68], [5.237, 7.547, 3.224], [2.328, 6.252, 0.859], [11.452, 11.22, 11.261], [0.528, 10.878, 6.143], [1.149, 2.017, 0.117], [6.135, 4.045, 1.83], [5.203, 9.191, 5.655], [0.664, 4.241, 10.352], [11.327, 7.71, 0.048], [8.335, 2.669, 10.789], [4.767, 6.195, 9.397], [6.073, 8.759, 4.267], [2.382, 8.067, 1.454], [5.879, 6.315, 6.269], [3.689, 8.559, 5.78], [5.166, 7.5, 5.174], [4.782, 7.801, 8.856], [1.104, 8.914, 0.612], [5.381, 6.596, 7.836], [10.814, 8.85, 6.841], [3.872, 8.313, 2.372], [10.336, 11.184, 7.959]], "N": [[3.41, 0.012, 10.852], [0.275, 1.169, 10.823], [1.889, 1.414, 1.199], [1.154, 10.06, 5.16], [7.822, 9.22, 6.721], [1.032, 10.358, 0.419], [10.952, 1.001, 8.156], [10.082, 8.066, 7.747], [3.032, 10.201, 8.537], [1.31, 3.465, 11.374], [9.145, 10.736, 8.615], [11.35, 3.607, 9.286], [10.155, 10.666, 11.047], [9.181, 1.682, 10.167], [11.002, 10.288, 7.015]], "Si": [[4.368, 2.487, 8.834], [5.939, 9.376, 9.396], [1.887, 5.665, 7.2], [7.878, 0.874, 2.42], [7.174, 1.771, 4.41], [2.857, 10.175, 4.861], [2.828, 6.769, 9.024], [8.766, 6.003, 10.008], [11.323, 4.602, 7.728], [10.805, 1.955, 9.563], [9.763, 8.984, 11.406], [8.833, 11.452, 10.189], [4.765, 1.232, 10.785], [3.999, 1.608, 3.571], [9.765, 9.812, 3.909], [9.658, 6.346, 7.838], [9.973, 6.033, 0.619], [0.053, 8.666, 4.984], [11.309, 2.608, 3.447], [11.132, 3.18, 5.744], [2.077, 2.474, 2.585], [2.494, 4.227, 1.036], [11.404, 6.566, 3.969], [1.878, 5.678, 4.816], [5.62, 3.346, 3.642], [7.86, 8.149, 10.156], [7.558, 4.081, 9.613], [3.321, 8.721, 7.741], [8.36, 6.838, 2.19], [7.983, 3.61, 7.346], [3.754, 10.649, 2.761], [8.72, 9.087, 8.199], [5.218, 4.37, 9.91], [6.546, 11.087, 10.921], [2.986, 4.021, 5.986], [0.596, 1.308, 6.835], [6.17, 6.112, 1.878], [3.325, 7.386, 4.186], [0.67, 6.996, 1.805], [2.461, 11.294, 0.876], [1.153, 6.305, 10.656], [7.914, 8.945, 5.025], [8.72, 9.092, 1.968], [5.289, 6.967, 11.213], [3.769, 0.683, 5.663], [6.044, 0.644, 6.11], [9.785, 4.104, 2.288], [5.218, 4.471, 5.69], [9.187, 5.696, 4.07], [2.737, 2.073, 7.204], [9.762, 0.721, 3.869], [9.033, 2.238, 5.737], [5.892, 2.698, 7.118], [6.294, 10.01, 7.088], [7.841, 2.99, 1.298], [4.714, 3.399, 0.534], [7.933, 5.756, 6.239], [6.773, 10.327, 1.68]]}}, "structure_relaxed_by_dft": {"cubic_cell_side_angstrom": 11.472, "positions_angstrom": {"B": [[3.602, 7.477, 0.654], [5.318, 9.297, 2.755], [3.245, 10.807, 9.647], [5.241, 7.496, 3.215], [2.327, 6.265, 0.861], [11.452, 11.239, 11.239], [0.524, 10.891, 6.174], [1.158, 2.026, 0.087], [6.131, 4.03, 1.853], [5.21, 9.186, 5.615], [0.68, 4.261, 10.333], [11.334, 7.709, 11.45], [8.33, 2.703, 10.8], [4.777, 6.243, 9.434], [6.099, 8.693, 4.232], [2.364, 8.068, 1.477], [5.864, 6.289, 6.261], [3.703, 8.544, 5.748], [5.166, 7.482, 5.154], [4.793, 7.815, 8.846], [1.081, 8.92, 0.622], [5.359, 6.58, 7.814], [10.83, 8.844, 6.868], [3.851, 8.319, 2.416], [10.306, 11.189, 7.959]], "N": [[3.431, 11.469, 10.844], [0.281, 1.181, 10.801], [1.912, 1.415, 1.161], [1.166, 10.058, 5.197], [7.825, 9.231, 6.705], [1.026, 10.365, 0.399], [10.931, 1.002, 8.156], [10.071, 8.077, 7.789], [3.127, 10.236, 8.479], [1.308, 3.482, 11.368], [9.104, 10.752, 8.622], [11.367, 3.62, 9.26], [10.146, 10.687, 11.047], [9.173, 1.715, 10.175], [10.978, 10.289, 7.021]], "Si": [[4.382, 2.477, 8.835], [5.948, 9.412, 9.358], [1.854, 5.702, 7.182], [7.951, 0.833, 2.432], [7.187, 1.809, 4.376], [2.864, 10.19, 4.886], [2.802, 6.839, 8.98], [8.753, 6.009, 10.01], [11.308, 4.631, 7.723], [10.798, 1.973, 9.553], [9.77, 9.001, 11.402], [8.824, 0.005, 10.202], [4.781, 1.251, 10.809], [3.974, 1.578, 3.594], [9.784, 9.752, 3.918], [9.644, 6.351, 7.847], [9.966, 5.986, 0.623], [0.07, 8.652, 5.018], [11.316, 2.577, 3.478], [11.147, 3.176, 5.747], [2.06, 2.449, 2.573], [2.498, 4.239, 1.06], [11.407, 6.583, 3.948], [1.848, 5.608, 4.805], [5.586, 3.338, 3.648], [7.828, 8.15, 10.205], [7.531, 4.104, 9.606], [3.353, 8.731, 7.702], [8.361, 6.816, 2.184], [8.008, 3.577, 7.363], [3.682, 10.632, 2.762], [8.706, 9.107, 8.191], [5.183, 4.385, 9.888], [6.557, 11.084, 10.939], [2.956, 4.016, 6.085], [0.591, 1.316, 6.849], [6.176, 6.09, 1.892], [3.33, 7.329, 4.192], [0.651, 6.997, 1.765], [2.452, 11.287, 0.85], [1.178, 6.317, 10.616], [7.928, 8.899, 5.017], [8.737, 9.067, 1.968], [5.299, 6.982, 11.269], [3.786, 0.68, 5.7], [6.078, 0.663, 6.077], [9.779, 4.077, 2.325], [5.178, 4.433, 5.707], [9.184, 5.71, 4.089], [2.74, 2.035, 7.248], [9.778, 0.663, 3.962], [9.061, 2.212, 5.734], [5.913, 2.683, 7.135], [6.302, 10.055, 7.035], [7.841, 2.966, 1.321], [4.719, 3.447, 0.531], [7.926, 5.733, 6.265], [6.781, 10.324, 1.707]]}}, "run_times": ["melt and quenches on learned NEPs in LAMMPS, and an anneal on PET-MAD-S 1.6, 6 runs (98 to 102 atoms): 2,830 to 5,850 s each on 4 vCPUs (AMD EPYC, Intel Xeon).", "r²SCAN+rVV10 relaxation in VASP, 6 runs (98 to 102 atoms): 439 to 3,910 s each on 16 vCPUs (AMD EPYC, Intel Xeon).", "r²SCAN response to a field in VASP, 2 runs (98 to 102 atoms): 1,015 to 1,989 s each on 16 vCPUs (AMD EPYC, Intel Xeon).", "r²SCAN+rVV10 force constants in VASP, 2 runs (98 to 102 atoms): 548 to 766 s each on 16 vCPUs (AMD EPYC, Intel Xeon).", "r²SCAN+rVV10 elastic constants in VASP, 6 runs (98 to 102 atoms): 956 to 1,853 s each on 16 vCPUs (AMD EPYC, Intel Xeon).", "HSE06 levels in VASP, 4 runs (98 to 102 atoms): 97 to 243 s each on 16 vCPUs (AMD EPYC).", "r²SCAN optical spectrum in VASP, 4 runs (98 to 102 atoms): 531 to 714 s each on 16 vCPUs (AMD EPYC, Intel Xeon).", "r²SCAN response to a field in VASP, with no result, 2 runs: 116 to 123 s each on 16 vCPUs (AMD EPYC)."]}